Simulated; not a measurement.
{"formula": "Cs2LaU3O12", "space_group": "R-3m", "property": "orbital make-up of the electronic states", "method": {"name": "r²SCAN, with Löwdin's projections of the states", "program": "our DFT code", "known_error": "In our tests on 61 crystals, our DFT code and VASP agreed within 0.05 eV on a centre and 1 point on a share nine times in ten, but another choice of orbitals often changes a share by 10 to 60% of itself, and typically moves a centre by 0.1 eV, or by 0.3 for an early metal's d and 0.7 for a metal's p."}, "notes": ["Our DFT code projects the states on free atoms' orbitals, made orthogonal by Löwdin's method, and our own script averages over energy, so counts and shares are approximate.", "A shell's centre is the mean energy of the middle 80% of its filled states, over all its element's atoms, and its marks are the means around their 10% and 90% points. Its count includes its share of the bonds, so a formally empty shell has one too.", "What a shell has below the lowest energy that is counted, as in the 2s bands of N, O and F, is left out, so its count can be short.", "Energies are from the Fermi level, and states are counted down to −12 eV, or −17 for Cs 5p. A shell may have gaps between its marks, so its centre is a mean and needn't be a level. Weight in a distant band can pull a mark far out, and the centre too.", "In reality the 5f states of U are much changed by spin–orbit coupling and by correlation, which are left out, so their figures are only a rough guide.", "Densities of states are of both spins, and are converged to about 5%, except beside narrow peaks and in dips. Those at the Fermi level are averaged over about 0.1 eV, so beside a steep edge they take in its tail.", "The empty d shell of Cs isn't projected on, though those of Ca, Sr and Ba are. So the other atoms' figures take in part of that weight, and can read up to about a fifth higher than they would beside one of those three.", "The rest of the states lies in shells that aren't named, such as most elements' outer s, or in no orbital, as between the atoms. Most metals' empty p shells aren't projected on, so their neighbours' counts and shares take in part of that weight.", "The d shells of La and U are wide enough to take in part of the neighbours' states, so their weight in the filled states and at the Fermi level can be too high.", "The f shell of La is empty in the free atom, so its count is mixed in from other states, and its weight in the filled states and at the Fermi level depends much on the projection.", "These states are calculated without spin–orbit coupling, which would split Cs 5p.", "The remaining notes are on the crystal's structure and ground state.", "Without a U, r²SCAN can turn an insulating oxide or halide with moments into a metal.", "r²SCAN can give a metal moments that are too large, or that the real one lacks, and can choose the wrong order."], "caution": "The crystal's structure or ground state is in some doubt; see the notes after the results.", "values": {"filled_shells": {"Cs 5p": {"electrons_per_atom": 6.0, "centre_eV": -6.91, "lower_mark_eV": -7.0, "upper_mark_eV": -6.8}, "La 5d": {"electrons_per_atom": 1.0, "centre_eV": -2.67, "lower_mark_eV": -3.7, "upper_mark_eV": -1.0}, "La 4f": {"electrons_per_atom": 0.2, "centre_eV": -1.7, "lower_mark_eV": -2.9, "upper_mark_eV": -0.3}, "U 6d": {"electrons_per_atom": 1.7, "centre_eV": -3.08, "lower_mark_eV": -3.8, "upper_mark_eV": -2.0}, "U 5f": {"electrons_per_atom": 2.5, "centre_eV": -1.78, "lower_mark_eV": -2.8, "upper_mark_eV": -0.5}, "O 2p": {"electrons_per_atom": 4.5, "centre_eV": -1.98, "lower_mark_eV": -3.5, "upper_mark_eV": -0.4}}, "states_at_the_fermi_level_per_eV_per_atom": 0.44, "mean_states_per_eV_per_atom_in_ranges_from_the_fermi_level": {"−1.5 to 0 eV": 0.85, "−0.3 to 0 eV": 0.98, "0 to 0.3 eV": 0.19, "0 to 1.5 eV": 0.038}, "shares_at_the_fermi_level_percent": {"O 2p": 79, "U 5f": 10, "La 5d": 1, "La 4f": 1, "the rest": 9}, "states_at_the_fermi_level_per_eV_per_atom_of_its_element": {"La 5d": 0.089, "La 4f": 0.055, "U 6d": 0.01, "U 5f": 0.27, "O 2p": 0.52}}, "structure": {"cell": {"a": 8.127, "c": 19.088}, "sites": [["Cs", "6c", 0, 0, 0.3844], ["La", "3a", 0, 0, 0], ["U", "9d", 0.5, 0, 0.5], ["O", "18h", 0.1258, 0.8742, 0.176], ["O", "18h", 0.1469, 0.8531, 0.9344]], "relaxed_in": "r²SCAN", "starting_structure": "a calculated one from the Alexandria database"}, "ground_state": {"method": "r²SCAN", "program": "our DFT code", "energy_above_hull_meV_per_atom": 81, "magnetic_order": "ferromagnetic", "kind_of_order_is_decided_in_this_method": false}, "notes_on_the_results": {"notes": ["Within 1.5 eV of the Fermi level the density of states, per eV and atom and averaged over about 0.1 eV, is highest (1.22) at −0.30 eV. It stays above half of that from −1.03 to −0.03 eV. Within 1.5 eV of the Fermi level it is lowest (0.000) at +1.25 eV.", "The remaining notes are on the crystal's structure and ground state.", "The magnetic order is undecided, since the lowest states are too close to rank with confidence.", "The ground state's Fermi level lies about 0.2 eV below a gap of about 2.1 eV, with 1 hole between them for every 18 atoms.", "The moments vanish in a run with spin–orbit coupling, so the magnetic order that is given may exist only without it."]}, "run_times": {"this_property": ["Our DFT code, r²SCAN single point with density of states (18 atoms, 6×6×6 k-mesh, 10×10×10 k-mesh for the density of states, spin-polarised): 3.3 min on 16 vCPUs (Intel Xeon)."]}}